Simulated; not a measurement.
{"formula": "AuTeI", "space_group": "P2_1/c", "property": "the band gap in the modified Becke–Johnson potential, a semilocal stand-in for a hybrid", "method": {"name": "the mBJ potential, starting from the crystal as relaxed in r²SCAN+rVV10", "program": "VASP 6.6.1", "run_in": "mBJ", "in_general": "Tran and Blaha's potential (2009) is made for gaps. It is self-consistent on the ground state's structure and magnetic order, without spin–orbit coupling. In our tests against measured gaps, it erred by 0.2 eV without bias for 29 common s–p semiconductors, where r²SCAN was 0.55 too low. mBJ averaged 0.7 too low for wide-gap insulators, 0.4 for empty d shells and 1.3 for copper(I). Open d shells can be far off. VASP gives the potential and its levels, and our own scripts find the band edges.", "caveats": ["The authors of mBJ fitted its two parameters to the measured band gaps of 23 solids, and this crystal may have been among them."]}, "structure": {"cell": {"a": 7.282, "b": 7.672, "c": 7.309, "beta": 105.5}, "sites": [["Au", "4e", 0.0312, 0.1372, 0.2663], ["Te", "4e", 0.1764, 0.634, 0.9862], ["I", "4e", 0.3214, 0.0899, 0.1063]], "relaxed_in": "r²SCAN+rVV10", "starting_structure": "a measured one from the Crystallography Open Database"}, "values": {"band_gap_in_mBJ_in_eV": 1.12, "excess_of_the_least_direct_gap_over_the_band_gap_in_mBJ_in_eV": 0.04}, "notes_on_the_results": {"notes": ["Band gap in mBJ, by VASP, on the structure that r²SCAN+rVV10 gave: 1.12 eV, indirect, from a point near k = (0.17, 0, 0.17) to a point near k = (0, 0.4, 0). The least direct gap is 1.16 eV, at a point near k = (0.05, 0.4, 0.05). Here k is in the reciprocal axes of the conventional cell.", "The potential's strength c, which follows from the cell's mean of |∇ρ|/ρ, is 1.25. Becke and Johnson's own potential has c = 1.", "Band gap in r²SCAN+rVV10 itself, by our DFT code in the ground state: 1.05 eV, indirect, from a point near k = (0.17, 0, 0.17) to a point near k = (0, 0.4, 0)."]}, "run_times": {"this_calculation": ["VASP, mBJ ground state and band-edge search (12 atoms, 30 k-points): 9.6 min on 16 vCPUs (AMD EPYC)."]}}